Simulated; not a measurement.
{"formula": "HgCd7Te8", "space_group": "F-43m", "property": "point defect", "of": {"defect": "N on Te's site", "site": ["Te", "16e", 0.375, 0.375, 0.375]}, "method": {"name": "r²SCAN+rVV10 supercell at one k-point, searched from several starting structures in PBEsol, corrected for its size, and set against HSE06's band edges, with the energies of the states that are stable or nearly so from a larger supercell of 128 atoms", "program": "VASP 6.6.1, with our DFT code for the band edges and the permittivity, and pydefect 0.10.1 for the correction", "known_error": "Twenty-four acceptors' levels were 0.26 eV from measured ones on average, and mostly too deep; formation energies were 0.5 eV off for Schottky and Frenkel pairs, nearly all in halides, and a like calculation of neutral oxygen vacancies was 0.8 eV off; those tests had no larger supercell, with which 21 acceptors' error fell from 0.22 to 0.16 eV."}, "notes": ["N₂ is taken as no richer than at 1000 K and 1 bar, and all else is at 0 K.", "Only the nearest neighbours are listed, so longer bonds may be left out. An element's sites are numbered in the order in which the structure lists them.", "The remaining notes are on the crystal's structure and ground state.", "Without spin–orbit coupling, a narrow gap in r²SCAN+rVV10 of a compound of Sb, Te, Hg or Tl can be too wide as well as too narrow.", "With spin–orbit coupling a gap in r²SCAN+rVV10 is usually too narrow, so it needn't be nearer the real one than the gap without."], "caution": "The crystal's structure or ground state is in some doubt; see the notes after the results.", "structure": {"cell": {"a": 13.037}, "sites": [["Hg", "4a", 0, 0, 0], ["Cd", "4b", 0.5, 0.5, 0.5], ["Cd", "24g", 0.0003, 0.25, 0.25], ["Te", "16e", 0.375, 0.375, 0.375], ["Te", "16e", 0.8747, 0.8747, 0.8747]], "relaxed_in": "r²SCAN+rVV10", "starting_structure": "an ordered model of a disordered alloy, made by putting other elements into a structure from the Materials Project or the Crystallography Open Database and relaxing it with the learned potential PET-OMat"}, "values": {"host_band_gap_eV": 1.28, "stable_charges": [0, -1], "transition_levels": [{"charges": "0/-1", "above_valence_band_eV": 0.06, "below_conduction_band_eV": 1.22, "kind": "shallow acceptor"}], "formation_energy_with_fermi_level_at_valence_band_top_eV": {"+1": 4.83, "0": 4.14, "-1": 4.2}, "formation_energy_with_fermi_level_in_mid_gap_eV": 3.56, "growth_for_these_energies": {"favours_the_defect": "most", "chemical_potentials_from_elements_at_0_K_eV": {"N": -1.03, "Te": -0.32}, "in_equilibrium_with": ["elemental Hg", "N₂ gas at 1000 K and 1 bar", "solid HgTe from the Materials Project"]}}, "ground_state": {"method": "r²SCAN+rVV10", "program": "our DFT code", "energy_above_hull_meV_per_atom": 2, "magnetic_order": "none"}, "notes_on_the_results": {"notes": ["Charges from +1 to −1 were calculated, in a supercell of 64 atoms whose images lie 13.0 Å apart. There, at one mean-value k-point, away from Γ, VASP relaxed 37 defect structures with PBEsol, and then, with r²SCAN+rVV10, the best at each charge that the defect held. A relaxation stops, often at its first step in the second functional, once it is predicted to gain under 4 meV more in the first or 8 meV in the second, and that gain is counted. One that runs out of steps may have up to 50 meV left. The size correction (after Kumagai and Oba) uses a static permittivity of 11.7. Each of two sites of Te had its own search through the charges. The numbers here are for the site Te1, on which the defect costs least in r²SCAN+rVV10, to within 0.05 eV, at a charge of −1.", "Aligned by the mean electrostatic potential, HSE06's valence-band top lies 0.22 eV below r²SCAN+rVV10's, and its conduction-band bottom 0.21 eV above r²SCAN+rVV10's, whose gap is 0.85 eV with the supercell's settings. These values leave out spin–orbit coupling, which narrows the ground state's gap by 0.25 eV. Unless it is said below, a deep level stays put while those edges move, so its depth changes by that edge's shift.", "With r²SCAN+rVV10, VASP also relaxed the states that are stable or nearly so in a larger supercell, of 128 atoms whose images lie 18.4 Å apart, and corrected them likewise. That changed their energies by −0.07 eV at −1. The results include those changes, while the structures and any other state's energy are the first cell's. Counting from the valence-band top, the first cell alone gave (0/−1) shallow, about 0.055 eV from the valence-band top by a hydrogen-like model.", "The level (0/−1) is shallow: no deeper state of its hole was found by a search that began in PBEsol, and a hydrogen-like model with a calculated band mass of 0.56 free-electron masses binds it by roughly 0.055 eV. No positive state was found to be stable in the gap (though the crossing (+1/−1) lies only 0.32 eV inside the valence band).", "At a charge of −1, it has 4 Cd at 2.19 Å, where Te had 4 Cd at 2.82 Å.", "At a charge of +1 it or the atoms near it can rearrange, but the best such structure that was found misses being stable by 0.69 eV where it comes nearest: it has 1 Te at 2.17 Å and 3 Cd at 2.24 to 2.27 Å, where Te had 4 Cd at 2.82 Å (of which 1 Cd is now 4.87 Å away), and lies 1.4 Å off the site, and one Te atom has moved 1.2 Å towards the defect's site.", "These energies put the crystal 2 meV per atom above its competing phases of other formulas, which is within the functional's error, so it is taken as level with them, which narrows the chemical potentials' range or fixes them.", "The levels on the other site are only for information, and are from r²SCAN+rVV10's energies in the first supercell, counted from HSE06's valence-band top. On Te2 it costs 0.09 eV more in mid-gap, and has (0/−1) shallow, about 0.055 eV from the valence-band top by a hydrogen-like model.", "The remaining notes are on the crystal's structure and ground state.", "The ground state's band edges weren't searched for again with spin–orbit coupling, so its gap with that may be too wide."]}, "run_times": {"this_property": ["Our DFT code, r²SCAN single point, 2 runs (16 atoms): 5 s (16 k-points) and 16 s (4×4×4 k-mesh) on 4 vCPUs (AMD EPYC).", "Our DFT code, r²SCAN single point with band energies (16 atoms, 4×4×4 k-mesh, bands at 20 k-points): 15 s on 16 vCPUs (AMD EPYC).", "Our DFT code, r²SCAN single point with band energies, 2 runs (16 atoms, 4×4×4 k-mesh): 23 s (bands at 2 k-points) and 26 s (bands at 4 k-points) on 4 vCPUs (AMD EPYC).", "Our DFT code, HSE06 single point with band energies (16 atoms, 3×3×3 k-mesh, bands at 1 k-point): 93 s on 16 vCPUs (AMD EPYC).", "Our DFT code, r²SCAN DFPT Γ-point phonons, permittivity and Born charges with their ground state (16 atoms, 4×4×4 k-mesh, further k-points of its own for the field's response): 3.0 min on 16 vCPUs (AMD EPYC).", "pydefect, finite-size charge corrections, 37 runs: 2 to 3 s each on 4 vCPUs, summing to 83 s.", "Its runs, timed or not, include those on the perfect crystal, and any on an element, but not those behind its hull of competing phases."]}}